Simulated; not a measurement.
{"formula": "Ni2NbGa", "space_group": "Fm-3m", "property": "relaxed structure and ground state", "method": {"name": "RPBE", "program": "dft", "in_general": "The crystal is relaxed with density functional theory in a plane-wave PAW code, using RPBE, a GGA functional, with spin. DFT starts from a learned potential's guess (PET-MAD or PET-OMat) where that lies near the starting structure, and from the starting structure too where the guess goes far. A few collinear magnetic orders are tried wherever a moment survives, and the relaxation keeps the starting symmetry unless such an order lowers it. All this is at 0 K, for perfectly ordered crystals, without zero-point energy, spin–orbit coupling, a Hubbard U or long-range dispersion forces."}, "values": {"volume_Å3_per_atom": 13.73, "density_g_per_cm3": 8.47, "formation_energy_eV_per_atom": -0.331, "band_gap_eV": 0.0, "magnetic_order": "none"}, "structure": {"cell": {"a": 6.034}, "sites": [["Ni", "8c", 0.25, 0.25, 0.25], ["Nb", "4a", 0, 0, 0], ["Ga", "4b", 0.5, 0.5, 0.5]], "relaxed_in": "RPBE", "starting_structure": "a calculated one from the Materials Project", "before_relaxation": {"space_group": "Fm-3m", "cell": {"a": 5.947}, "sites": [["Ni", "8c", 0.25, 0.25, 0.25], ["Nb", "4a", 0, 0, 0], ["Ga", "4b", 0.5, 0.5, 0.5]]}}, "notes_on_the_results": {"notes": ["Relaxed Ni₂NbGa: space group Fm-3m, 4 atoms in the primitive cell, 13.73 Å³ per atom, 8.47 g/cm³", "Neighbours: Ni has 4 Nb at 2.61 Å, 4 Ga at 2.61 Å and 6 Ni at 3.02 Å. Nb has 8 Ni at 2.61 Å and 6 Ga at 3.02 Å. Ga has 8 Ni at 2.61 Å and 6 Nb at 3.02 Å.", "Formation energy: −0.331 eV per atom, from ferromagnetic fcc Ni (space group Fm-3m), bcc Nb (space group Im-3m) and α-Ga (space group Cmce).", "Magnetism: no moments. No lower state came from starting with parallel or opposed spins.", "Band gap (RPBE): none, so it is a metal. The density of states at the Fermi level, averaged over about 0.1 eV, is 0.59 per eV per atom."]}, "run_times": {"this_calculation": ["RPBE single point, 9 runs: from 3 s (4 atoms, 8×8×8 k-mesh, light settings) to 12 s (8 atoms, 256 k-points, spin-polarised, light settings) on 4 vCPUs, summing to 66 s.", "RPBE relaxation, 2 runs (4 atoms): 13 s (9×9×9 k-mesh, 5 steps) and 26 s (16×16×16 k-mesh, 4 steps) on 4 vCPUs (Intel Xeon).", "RPBE single point with band energies (4 atoms, 9×9×9 k-mesh, bands at 145 k-points): 13 s on 4 vCPUs (Intel Xeon).", "Together these used 7.9 vCPU-minutes."]}}